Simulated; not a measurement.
{"formula": "RbY(TeO3)2", "space_group": "Pnma", "property": "the band gap in LAK, TASK, mTASK or HLE17, semilocal stand-ins for a hybrid", "method": {"name": "a meta-GGA made for gaps, starting from the crystal as relaxed in r²SCAN", "program": "VASP 6.6.1", "settings": {"functional": "LAK"}, "run_in": "LAK", "in_general": "Each meta-GGA is self-consistent on the ground state's structure and magnetic order, without spin–orbit coupling. Against measured gaps, our mean signed errors for s–p semiconductors and for insulators over 4.5 eV were: TASK +0.1 and −0.5 eV, mTASK +0.4 and +0.5, LAK −0.2 and −2.4, HLE17 −0.3 and −1.7, and r²SCAN −0.6 and −2.5. All were low for oxides with empty d shells, and TASK averaged −0.7 in oxides and fluorides. VASP gives the levels, and our own scripts find the band edges. Any check in GPAW calls Libxc through a wrapper of our own for LAK and HLE17, and makes some of its PAW files afresh."}, "values": {"band_gap_in_LAK_in_eV": 3.57, "excess_of_the_least_direct_gap_over_the_band_gap_in_LAK_in_eV": 0}, "structure": {"cell": {"a": 13.821, "b": 6.062, "c": 8.679}, "sites": [["Rb", "4c", 0.1338, 0.25, 0.0045], ["Y", "4c", 0.4073, 0.25, 0.7875], ["Te", "4c", 0.1954, 0.25, 0.506], ["Te", "4c", 0.4232, 0.25, 0.2165], ["O", "4c", 0.3273, 0.25, 0.5571], ["O", "4c", 0.4778, 0.25, 0.0203], ["O", "8d", 0.0081, 0.5143, 0.8003], ["O", "8d", 0.1985, 0.0131, 0.3691]], "relaxed_in": "r²SCAN", "starting_structure": "a measured one from the Crystallography Open Database"}, "notes_on_the_results": {"notes": ["Band gap in LAK, by VASP, on the structure that r²SCAN gave: 3.57 eV, direct, at Γ.", "Band gap in r²SCAN itself, by our DFT code in the ground state: 3.50 eV, direct, at Γ."]}, "run_times": {"this_calculation": ["VASP, LAK ground state and band-edge search (40 atoms, 12 k-points): 48 min on 16 vCPUs (AMD EPYC)."]}}